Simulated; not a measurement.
{"formula": "ZrW2O8", "space_group": "P2_13", "property": "relaxed structure and ground state", "method": {"name": "BLYP", "program": "dft", "in_general": "The crystal is relaxed with density functional theory in a plane-wave PAW code, using BLYP, a GGA functional, with spin. DFT starts from a learned potential's guess (PET-MAD or PET-OMat) where that lies near the starting structure, and from the starting structure too where the guess goes far. A few collinear magnetic orders are tried wherever a moment survives, and the relaxation keeps the starting symmetry unless such an order lowers it. All this is at 0 K, for perfectly ordered crystals, without zero-point energy, spin–orbit coupling, a Hubbard U or long-range dispersion forces."}, "structure": {"cell": {"a": 9.36}, "sites": [["Zr", "4a", 0.2511, 0.2511, 0.2511], ["W", "4a", 0.5906, 0.5906, 0.5906], ["W", "4a", 0.8528, 0.8528, 0.8528], ["O", "4a", 0.4839, 0.4839, 0.4839], ["O", "4a", 0.7447, 0.7447, 0.7447], ["O", "12b", 0.0386, 0.8086, 0.8192], ["O", "12b", 0.0447, 0.3039, 0.186]], "relaxed_in": "BLYP", "starting_structure": "a measured one from the Crystallography Open Database", "before_relaxation": {"space_group": "P2_13", "cell": {"a": 9.155}, "sites": [["Zr", "4a", 0.2515, 0.2515, 0.2515], ["W", "4a", 0.5913, 0.5913, 0.5913], ["W", "4a", 0.8509, 0.8509, 0.8509], ["O", "4a", 0.4833, 0.4833, 0.4833], ["O", "4a", 0.7414, 0.7414, 0.7414], ["O", "12b", 0.0381, 0.8058, 0.82], ["O", "12b", 0.0427, 0.3026, 0.1883]]}}, "values": {"volume_Å3_per_atom": 18.64, "density_g_per_cm3": 4.75, "formation_energy_eV_per_atom": -2.722, "band_gap_eV": 3.6, "least_direct_gap_eV": 3.67, "magnetic_order": "none"}, "measured": ["Measured at an unlisted temperature: a = 9.155 Å (Acta Crystallographica C 51, 2210, 1995; COD 1000396). The relaxed volume is 6.9% larger. In the measured cell, the relaxed fractional coordinates put every atom within 0.06 Å of its measured place."], "notes_on_the_results": {"notes": ["Relaxed ZrW₂O₈: space group P2_13, 44 atoms in the primitive cell, 18.64 Å³ per atom, 4.75 g/cm³", "Neighbours: Zr has 6 O (3 at 2.09 and 3 at 2.14 Å) [ZrO₆ octahedron]. W1 has 5 O (1 at 1.73, 3 at 1.84 and 1 at 2.50 Å). W2 has 4 O (1 at 1.75 and 3 at 1.81 Å) [WO₄ tetrahedron]. O1 has 1 W at 1.73 Å. O2 has 2 W at 1.75 and 2.50 Å (180° apart). O3 and O4 have 1 W at 1.81 to 1.84 Å and 1 Zr at 2.09 to 2.14 Å (W–O–Zr 155 to 172°). The shortest Zr–W distance is 3.83 Å.", "Formation energy: −2.722 eV per atom, from hcp Zr (space group P6_3/mmc), bcc W (space group Im-3m) and O₂ molecules.", "Magnetism: no moments survive from a start with parallel spins.", "Band gap (BLYP): 3.60 eV, indirect, from R to a point near k = (0.43, 0, 0). The least direct gap is 3.67 eV, at a point near k = (0.43, 0, 0). Here k is in the reciprocal axes of the conventional cell."]}, "run_times": {"this_calculation": ["The learned potential PET-MAD, first guess at the structure, which DFT may not use (44 atoms): 13 s on 4 vCPUs (Intel Xeon).", "BLYP single point, 2 runs (44 atoms): 34 s (54 k-points) and 38 s (3×3×3 k-mesh, spin-polarised) on 4 vCPUs (AMD EPYC).", "BLYP relaxation (44 atoms, 3×3×3 k-mesh, 7 steps): 12 s on 16 vCPUs (AMD EPYC).", "BLYP single point with band energies, 3 runs (44 atoms, 3×3×3 k-mesh): from 22 s (bands at 32 k-points) to 33 s (bands at 34 k-points) on 16 vCPUs (AMD EPYC), summing to 80 s.", "Together these used 30 vCPU-minutes."]}}